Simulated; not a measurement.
{"formula": "MgTi", "space_group": "Cmme", "property": "electric field gradients and quadrupole couplings", "method": {"name": "r²SCAN", "program": "dft", "known_error": "In our tests on 74 crystals, 83 quadrupole couplings of various elements lay typically 10% from the measured ones, and within 25% four times in five, though small ones can be far off."}, "notes": ["The gradients are for atoms at rest. Vzz is the tensor's principal value of largest size. A coupling is the size of eQVzz/h, for the isotope's tabulated quadrupole moment Q (Stone, IAEA, INDC(NDS)-0833, 2021)."], "caution": "Some of these results are doubtful; see the notes after them.", "values": {"sites": {"Mg": {"Vzz_1e21_V_per_m2": -0.89, "asymmetry": 0.04, "isotope": "25Mg", "quadrupole_coupling_size_MHz": 4.29, "highest_NQR_line_MHz": 1.29}, "Ti": {"Vzz_1e21_V_per_m2": -0.62, "asymmetry": 0.19, "Vzz_axis": "along c", "isotope": "49Ti", "quadrupole_coupling_size_MHz": 3.69, "highest_NQR_line_MHz": 0.789}}}, "structure": {"cell": {"a": 4.03, "b": 4.128, "c": 9.349}, "sites": [["Mg", "4g", 0, 0.25, 0.1343], ["Ti", "4g", 0, 0.25, 0.6036]], "relaxed_in": "r²SCAN", "starting_structure": "a calculated one from the Alexandria database"}, "ground_state": {"method": "r²SCAN", "program": "dft", "energy_above_hull_meV_per_atom": 28, "magnetic_order": "none"}, "notes_on_the_results": {"notes": ["At Mg, a coarser mesh of k-points may change the gradient by up to a quarter, or by 0.04 × 10²¹ V/m² where it is small.", "The remaining notes are on the crystal's structure and ground state.", "Learned potentials relaxed some other structures of this formula and put them higher, and DFT didn't calculate them, so one may still be lower."]}, "run_times": {"this_property": ["r²SCAN single point with electric field gradients, 2 runs (4 atoms): 9 s (4,800 k-points) and 19 s (12,544 k-points) on 16 vCPUs (AMD EPYC)."]}}